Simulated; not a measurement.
{"formula": "Ga4Se3S", "space_group": "P6_3mc", "property": "point defect", "of": {"defect": "S vacancy"}, "method": {"name": "r²SCAN+rVV10 supercell at one k-point, searched from several starting structures in PBEsol, corrected for its size, and set against HSE06's band edges", "program": "VASP 6.6.1, with our DFT code for the band edges and the permittivity, and pydefect 0.10.1 for the correction", "known_error": "Seven anion vacancies' levels were 0.6 eV from measured ones on average; formation energies were 0.5 eV off for Schottky and Frenkel pairs, nearly all in halides, and a like calculation of neutral oxygen vacancies was 0.8 eV off."}, "notes": ["Charges from +2 to −2 were calculated, in a supercell of 144 atoms whose images lie 11.1 Å apart. There, at one mean-value k-point, away from Γ, VASP relaxed 15 defect structures with PBEsol, and then, with r²SCAN+rVV10, the best at each charge that the defect held. A relaxation stops, often at its first step in the second functional, once it is predicted to gain under 4 meV more in the first or 8 meV in the second, and that gain is counted. One that runs out of steps may have up to 50 meV left. The size correction (after Kumagai and Oba) uses a static permittivity taken as 5.9 to 10.2 by axis. In our DFT code's perturbation theory with r²SCAN a polar vibration is too near zero in frequency to fix the permittivity, and that vibration is taken as real and very soft.", "The remaining notes are on the crystal's structure and ground state.", "The gap in r²SCAN+rVV10 is typically 20 to 30% too narrow, by our tests."], "caution": "Some of these results are doubtful; see the notes after them.", "values": {"host_band_gap_eV": 1.98, "stable_charges": [0, -1, -2], "transition_levels": [{"charges": "0/-1", "above_valence_band_eV": 1.14, "below_conduction_band_eV": 0.84}, {"charges": "-1/-2", "above_valence_band_eV": 1.2, "below_conduction_band_eV": 0.78}], "formation_energy_with_fermi_level_at_valence_band_top_eV": {"0": 1.88, "-1": 3.02, "-2": 4.22}, "formation_energy_with_fermi_level_in_mid_gap_eV": 1.88, "growth_for_these_energies": {"favours_the_defect": "most", "chemical_potentials_from_elements_at_0_K_eV": {"S": -1.55}, "in_equilibrium_with": ["the phases into which the crystal would decompose, in its place", "elemental Ga", "solid GaS from the Materials Project"]}, "opposite_growth": {"chemical_potentials_from_elements_at_0_K_eV": {"S": -0.98}, "in_equilibrium_with": ["the phases into which the crystal would decompose, in its place", "solid GaS from the Materials Project", "solid Ga₂S₃ from the Materials Project"], "adds_to_formation_energy_eV": 0.57}, "unpaired_electrons": {"0": 0, "-1": 1, "-2": 0}, "capture_of_a_carrier": {"charge_before": -1, "captures": "hole", "zero_phonon_line_eV": 1.14, "relaxation_energy_eV": 0.45, "mean_phonon_energy_meV": 19, "huang_rhys_factor": 24.1, "classical_barrier_to_nonradiative_capture_eV": 0.27, "emission_peak_if_radiative_eV": 0.69, "emission_width_at_300_K_eV": 0.37}}, "structure": {"cell": {"a": 3.712, "c": 31.907}, "sites": [["Ga", "2a", 0, 0, 0], ["Ga", "2a", 0, 0, 0.0763], ["Ga", "2b", "1/3", "2/3", 0.2467], ["Ga", "2b", "1/3", "2/3", 0.3228], ["Se", "2a", 0, 0, 0.2098], ["Se", "2a", 0, 0, 0.3597], ["Se", "2b", "1/3", "2/3", 0.9632], ["S", "2b", "1/3", "2/3", 0.108]], "relaxed_in": "r²SCAN+rVV10", "starting_structure": "a calculated one, made by putting other elements into a structure from the Materials Project or the Crystallography Open Database and relaxing it with the learned potential PET-OMat"}, "ground_state": {"method": "r²SCAN+rVV10", "program": "our DFT code", "energy_above_hull_meV_per_atom": 8, "magnetic_order": "none"}, "notes_on_the_results": {"notes": ["Aligned by the mean electrostatic potential, HSE06's valence-band top lies 0.21 eV below r²SCAN+rVV10's, and its conduction-band bottom 0.25 eV above r²SCAN+rVV10's, whose gap is 1.53 eV with the supercell's settings. Unless it is said below, a deep level stays put while those edges move, so its depth changes by that edge's shift.", "At a charge of 0, its 3 nearest Ga (at first 2.37 Å away) move about 0.15 Å inwards. At a charge of −1, with one unpaired electron and 53% of the atoms' spin on three Ga, its 3 nearest Ga (at first 2.37 Å away) move by 0.2 to 0.6 Å inwards. At a charge of −2, one Ga atom nearby moves 1.2 Å towards the site, and then has 3 Ga at 2.48 to 2.52 Å.", "These energies put the crystal 8 meV per atom above its competing phases of other formulas, which is within the functional's error, so it is taken as level with them, which narrows the chemical potentials' range or fixes them.", "At a charge of −1 the defect can capture a hole from the valence-band top, which frees 1.14 eV. The atoms then move, by 6.4 amu^½ Å in mass-weighted distance, and give 0.45 eV to phonons, so the emission peaks at 0.69 eV. Of that relaxation, 0.05 eV is the correction for the cell's size, mostly for the ions' polarisation beyond it. The motion and its forces are only those within the cell. By the forces that set off that motion, the phonons' mean energy is 19 meV, and so the Huang–Rhys factor is 24. That makes the band 0.22 eV wide at half its height in the cold, and 0.37 eV at 300 K. The two states' parabolas cross 0.27 eV up, which is the classical barrier to capture without light. Any error in HSE06's gap passes into these energies. Stiff modes rule the phonons' mean energy, so the Huang–Rhys factor is a lower bound. In our tests in GaN, this method's emission peaks were 0.15 to 0.9 eV too low.", "The charge −1 is stable by only 0.03 eV, which is within this method's error, so it may not be stable at all. Only the nearest neighbours are listed, so longer bonds may be left out."]}, "run_times": {"this_property": ["Our DFT code, r²SCAN single point, 2 runs (16 atoms): 29 s (36 k-points) and 29 s (200 k-points) on 4 vCPUs (AMD EPYC).", "Our DFT code, r²SCAN single point with band energies, 4 runs (16 atoms): from 13 s (64 k-points, bands at 4 k-points) to 38 s (36 k-points, bands at 42 k-points) on 4 vCPUs, summing to 99 s.", "Our DFT code, HSE06 single point with band energies (16 atoms, 36 k-points, bands at 1 k-point): 1.7 min on 16 vCPUs (Intel Xeon).", "Our DFT code, r²SCAN DFPT Γ-point phonons, permittivity and Born charges with their ground state (16 atoms, 64 k-points, 200-point k-mesh for the density and further k-points of its own for the field's response): 5.1 min on 4 vCPUs (AMD EPYC 9R45).", "pydefect, finite-size charge corrections, 14 runs: 2 to 4 s each on 4 vCPUs, summing to 45 s.", "Its runs, timed or not, include those on the perfect crystal, and any on an element, but not those behind its hull of competing phases."]}}